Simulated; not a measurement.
{"formula": "AgInTiS3", "space_group": "Cmcm", "property": "relaxed structure and formation energy", "method": {"name": "r²SCAN", "program": "dft", "known_error": "On compounds other than oxides and halides in our tests, it missed measured formation enthalpies by 0.06 eV per atom and volumes by 1.6% on average. Its competing phases and elements may have used any of our builds. Put on one zero, their energies agreed within 0.13 meV per atom in nine of ten, but about one magnetic run in fifty ended in another state."}, "notes": ["A learned potential took the relaxation's first steps, and DFT finished it. No distortion of lower symmetry was looked for, except any that an order of spins or orbitals brings, so the crystal may be unstable against one.", "The hull is built from a list of measured and predicted phases of these elements, in the same method. Most of those were relaxed by a learned potential and then loosely by DFT, which in a few left the potential's cell as it was.", "In our tests the cohesive energies of 22 transition metals missed by 0.4 eV per atom on average, and a compound carries its elements' errors in proportion.", "A label such as S1 counts that element's sites, in the structure's order.", "Our list of phases has no other structure of this formula, so none was compared.", "r²SCAN puts Cu's and Ag's filled d levels too high, so such a compound's gap is typically 0.6 to 1.1 eV too narrow, and can close."], "caution": "Some of these results are doubtful; see the notes after them.", "values": {"formation_energy_eV_per_atom": -0.908, "energy_above_hull_meV_per_atom": 97, "cohesive_energy_eV_per_atom": 4.04, "band_gap_eV": 0.07, "gap_is_direct": true, "least_direct_gap_eV": 0.07, "density_g_per_cm3": 4.7, "volume_Å3_per_atom": 21.61, "magnetic_order": "none", "dimensions_of_bonding": 3, "is_polar": false, "nearest_neighbours_Å": {"Ti–S": 2.43, "Ag–S": 2.48, "In–S": 2.61}, "neighbours": {"Ag": "2 S at 2.48 Å (117° apart) and 2 In at 2.81 Å", "In": "4 S (2 at 2.61 and 2 at 2.86 Å) and 2 Ag at 2.81 Å [InS₄, all to one side, with angles of 78, 84 and 146°]", "Ti": "6 S (4 at 2.43 and 2 at 2.49 Å) and 2 Ti at 3.49 Å [TiS₆ octahedron]", "S1": "2 Ti at 2.49 Å and 2 In at 2.61 Å", "S2": "2 Ti at 2.43 Å, 1 Ag at 2.48 Å and 1 In at 2.86 Å"}, "shortest_distances_of_other_pairs_Å": {"Ag–Ag": 3.49, "In–In": 3.49, "In–Ti": 3.89}, "lowest_mixture_of_other_formulas": [{"formula": "Ti2S3", "space_group": "Cc", "share_of_atoms": 0.417, "formation_energy_eV_per_atom": -1.641, "structure_is_by_analogy": true}, {"formula": "AgIn5S8", "space_group": "F-43m", "share_of_atoms": 0.389, "formation_energy_eV_per_atom": -0.725, "structure_is_from": "the Materials Project"}, {"formula": "Ag", "share_of_atoms": 0.139}, {"formula": "InS", "space_group": "P6_3/mmc", "share_of_atoms": 0.056, "formation_energy_eV_per_atom": -0.707, "structure_is_by_analogy": true}], "energy_above_that_mixture_meV_per_atom": 97}, "structure": {"cell": {"a": 3.495, "b": 15.284, "c": 9.709}, "sites": [["Ag", "4c", 0, 0.3066, 0.25], ["In", "4c", 0, 0.6625, 0.25], ["Ti", "4a", 0, 0, 0], ["S", "4c", 0, 0.0356, 0.25], ["S", "8f", 0, 0.3915, 0.0318]], "relaxed_in": "r²SCAN", "before_relaxation": {"source": "a calculated one from the Open Quantum Materials Database", "space_group": "Cmcm", "cell": {"a": 3.502, "b": 15.46, "c": 9.719}, "sites": [["Ag", "4c", 0, 0.3079, 0.25], ["In", "4c", 0, 0.6622, 0.25], ["Ti", "4a", 0, 0, 0], ["S", "4c", 0, 0.0351, 0.25], ["S", "8f", 0, 0.3927, 0.0324]]}}, "notes_on_the_results": {"notes": ["With a gap as narrow as this crystal's, r²SCAN can put the wrong valley lowest, as it does in Ge.", "Through its 4 S, In shares edges with 4 Ti, and corners with 2 In (In–S–In 84°). Through its 6 S, Ti shares edges with 4 In and 2 Ti, and corners with 2 Ti (Ti–S–Ti 155°). That count leaves out Ag.", "The formation energy is relative to fcc Ag, tetragonal In, ω-Ti (lower in r²SCAN than its usual form) and orthorhombic S₈.", "The InS in the mixture lies 5 meV per atom below a measured form, which is in space group Pnnm (COD 1540925).", "No lower state came from starting with parallel spins.", "The band gap is direct, at the zone-boundary point k = (0.5, 0.5, 0). Here k is in the reciprocal axes of the conventional cell."]}, "run_times": {"relaxation_and_ground_state": ["The learned potential PET-MAD, first guess at the structure, which DFT may not use (12 atoms): 16 s on 4 vCPUs (AMD EPYC).", "r²SCAN single point, 4 runs (12 atoms): from 10 s (144 k-points, light settings) to 19 s (144 k-points, spin-polarised, light settings) on 4 vCPUs (AMD EPYC), summing to 64 s.", "r²SCAN single point (12 atoms, 432 k-points): 10 s on 16 vCPUs (AMD EPYC).", "r²SCAN relaxation, 2 runs (12 atoms): 10 s (80 k-points, 6 steps) and 10 s (192 k-points, 4 steps) on 16 vCPUs (AMD EPYC).", "r²SCAN single point with band energies (12 atoms, 80 k-points, bands at 120 k-points): 12 s on 16 vCPUs (AMD EPYC).", "r²SCAN single point with band energies (12 atoms, 80 k-points, bands at 31 k-points): 18 s on 4 vCPUs (AMD EPYC).", "Together these used 18 vCPU-minutes."]}}